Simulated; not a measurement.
{"formula": "NH4VO3", "space_group": "Pbcm", "property": "phonon spectrum", "method": {"name": "harmonic phonons by finite displacements in r²SCAN+rVV10", "program": "Our DFT code for the forces and phonopy 4.13 for the interpolation, with our own scripts for the force constants and sums", "known_error": "In our tests of r²SCAN, 11 of 136 crystals with a measured structure had an imaginary mode, and in 7 crystals whose lowest mode was at 20i to 73i cm⁻¹, VASP's lay within 9 cm⁻¹ of it."}, "notes": ["The force constants are from frozen waves at 8 distinct wavevectors, on a superlattice that is at least 9 Å across.", "The LO–TO splitting is from Born charges and ε∞ found by perturbation theory in our DFT code with r²SCAN.", "The optical frequencies at Γ are without the shift of the longitudinal modes.", "The zone's boundary is listed only where a wave doubles the cell.", "The dispersion's lines are in the reciprocal axes of the conventional cell, and run from Γ up to the wave that doubles the primitive cell. A point with * is interpolated, which is least sure for the lowest branches, and can make a real mode imaginary. At ζ = 0 the longitudinal modes have their shift for that direction. On a superlattice under 10 Å across, a low mode with * can be off by half or more, as one was in our test of HfVGe. Only the lowest and the highest modes are listed, and … stands for the rest.", "A negative frequency is an imaginary one.", "Wavevectors q are in the reciprocal axes of the conventional cell.", "The remaining notes are on the crystal's structure and ground state.", "In our tests on thirteen oxides of pentavalent V, the gap in r²SCAN was from 13% narrower than the measured one to 30% wider, and more often wider."], "caution": "Some of these results are doubtful; see the notes after them.", "structure": {"cell": {"a": 4.764, "b": 11.743, "c": 5.77}, "sites": [["N", "4d", 0.0616, 0.0853, 0.25], ["H", "4d", 0.1108, 0.5309, 0.25], ["H", "4d", 0.2495, 0.0399, 0.25], ["H", "8e", 0.0558, 0.1367, 0.1067], ["V", "4d", 0.4572, 0.8263, 0.25], ["O", "4c", 0.423, 0.25, 0], ["O", "4d", 0.1147, 0.8291, 0.25], ["O", "4d", 0.4319, 0.4599, 0.25]], "relaxed_in": "r²SCAN+rVV10", "starting_structure": "a calculated one from the Materials Project"}, "values": {"has_imaginary_modes": true, "most_imaginary_frequency_cm-1": -56, "most_imaginary_at": "q = (1/2, 0, 0)", "highest_frequency_cm-1": 3428, "optical_frequencies_at_gamma_cm-1": [-28, 21, 42, 71, 74, 81, 91, 107, 114, 117, 132, 134, 137, 138, 152, 166, 179, 206, 207, 207, 213, 214, 226, 232, 233, 248, 249, 250, 256, 273, 285, 290, 296, 298, 307, 327, 331, 332, 341, 342, 345, 367, 374, 391, 396, 401, 403, 404, 416, 434, 452, 455, 457, 507, 523, 561, 561, 696, 697, 848, 896, 903, 914, 939, 942, 942, 945, 962, 971, 1444, 1446, 1446, 1447, 1452, 1453, 1464, 1470, 1473, 1476, 1515, 1518, 1699, 1700, 1712, 1713, 1717, 1725, 1727, 1729, 3029, 3029, 3029, 3030, 3060, 3061, 3061, 3108, 3384, 3385, 3388, 3402, 3417, 3417, 3424, 3424], "highest_longitudinal_frequency_at_gamma_cm-1": 3428, "frequencies_at_zone_boundary_cm-1": {"q = (1/2, 0, 0)": [-56, -51, -36, -32, 63, 71, 84, 96, 96, 99, 100, 117, 117, 124, 141, 143, 143, 147, 171, 201, 201, 204, 207, 212, 213, 224, 226, 229, 235, 239, 240, 255, 257, 269, 276, 283, 296, 298, 304, 321, 330, 336, 346, 353, 391, 395, 397, 406, 407, 411, 411, 417, 464, 465, 470, 474, 510, 511, 560, 562, 695, 695, 825, 858, 908, 914, 924, 927, 965, 967, 1005, 1006, 1435, 1436, 1449, 1453, 1459, 1469, 1471, 1473, 1483, 1488, 1514, 1517, 1690, 1695, 1710, 1713, 1716, 1717, 1729, 1733, 3036, 3037, 3045, 3049, 3065, 3071, 3075, 3096, 3381, 3384, 3386, 3387, 3417, 3417, 3423, 3423], "q = (1/2, 1/2, 0)": [-49, -49, -40, -40, 86, 86, 88, 88, 93, 93, 110, 110, 119, 119, 136, 136, 144, 144, 193, 193, 200, 200, 211, 211, 215, 215, 227, 227, 240, 240, 250, 250, 256, 256, 280, 280, 298, 298, 319, 319, 326, 326, 352, 352, 394, 394, 401, 401, 407, 407, 414, 414, 464, 464, 475, 475, 508, 508, 561, 561, 695, 695, 844, 844, 911, 911, 926, 926, 966, 966, 1005, 1005, 1435, 1435, 1451, 1451, 1464, 1464, 1472, 1472, 1486, 1486, 1515, 1515, 1692, 1692, 1713, 1713, 1714, 1714, 1731, 1731, 3036, 3036, 3048, 3048, 3067, 3067, 3086, 3086, 3382, 3382, 3386, 3386, 3417, 3417, 3423, 3423], "q = (0, 1/2, 0)": [-12, -12, 47, 47, 51, 51, 64, 64, 69, 69, 111, 111, 116, 116, 136, 136, 142, 142, 186, 186, 198, 198, 211, 211, 219, 219, 241, 241, 243, 243, 266, 266, 289, 289, 293, 293, 298, 298, 328, 328, 337, 337, 344, 344, 370, 370, 395, 395, 401, 401, 411, 411, 446, 446, 454, 454, 516, 516, 561, 561, 697, 697, 897, 897, 923, 923, 943, 943, 956, 956, 971, 971, 1446, 1446, 1449, 1449, 1453, 1453, 1471, 1471, 1472, 1472, 1517, 1517, 1699, 1699, 1712, 1712, 1721, 1721, 1728, 1728, 3029, 3029, 3030, 3030, 3060, 3060, 3109, 3109, 3386, 3386, 3401, 3401, 3417, 3417, 3424, 3424], "q = (1/2, 0, 1/2)": [20, 20, 55, 55, 88, 88, 89, 89, 97, 97, 103, 103, 131, 131, 148, 148, 185, 185, 191, 191, 198, 198, 211, 211, 229, 229, 232, 232, 239, 239, 242, 242, 268, 268, 268, 268, 282, 282, 284, 284, 344, 344, 346, 346, 392, 392, 402, 402, 409, 409, 417, 417, 462, 462, 466, 466, 520, 520, 533, 533, 800, 800, 804, 804, 916, 916, 924, 924, 983, 983, 984, 984, 1440, 1440, 1444, 1444, 1456, 1456, 1458, 1458, 1500, 1500, 1500, 1500, 1698, 1698, 1703, 1703, 1732, 1732, 1732, 1732, 3041, 3041, 3041, 3041, 3071, 3071, 3073, 3073, 3382, 3382, 3382, 3382, 3423, 3423, 3423, 3423], "q = (1/2, 1/2, 1/2)": [40, 40, 40, 40, 89, 89, 89, 89, 99, 99, 99, 99, 140, 140, 140, 140, 188, 188, 188, 188, 206, 206, 206, 206, 230, 230, 230, 230, 240, 240, 240, 240, 268, 268, 268, 268, 283, 283, 283, 283, 344, 344, 344, 344, 398, 398, 398, 398, 412, 412, 412, 412, 464, 464, 464, 464, 527, 527, 527, 527, 802, 802, 802, 802, 920, 920, 920, 920, 983, 983, 983, 983, 1442, 1442, 1442, 1442, 1457, 1457, 1457, 1457, 1500, 1500, 1500, 1500, 1701, 1701, 1701, 1701, 1732, 1732, 1732, 1732, 3041, 3041, 3041, 3041, 3072, 3072, 3072, 3072, 3382, 3382, 3382, 3382, 3423, 3423, 3423, 3423], "q = (0, 0, 1/2)": [42, 42, 65, 65, 68, 68, 76, 76, 97, 97, 108, 108, 138, 138, 152, 152, 178, 178, 192, 192, 201, 201, 204, 204, 237, 237, 239, 239, 242, 242, 254, 254, 275, 275, 278, 278, 285, 285, 304, 304, 342, 342, 354, 354, 377, 377, 379, 379, 401, 401, 410, 410, 450, 450, 457, 457, 533, 533, 536, 536, 838, 838, 866, 866, 909, 909, 923, 923, 956, 956, 959, 959, 1446, 1446, 1447, 1447, 1452, 1452, 1453, 1453, 1504, 1504, 1504, 1504, 1705, 1705, 1710, 1710, 1723, 1723, 1723, 1723, 3030, 3030, 3030, 3030, 3060, 3060, 3071, 3071, 3385, 3385, 3385, 3385, 3427, 3427, 3428, 3428], "q = (0, 1/2, 1/2)": [56, 56, 56, 56, 75, 75, 75, 75, 98, 98, 98, 98, 145, 145, 145, 145, 188, 188, 188, 188, 200, 200, 200, 200, 238, 238, 238, 238, 248, 248, 248, 248, 276, 276, 276, 276, 295, 295, 295, 295, 348, 348, 348, 348, 378, 378, 378, 378, 406, 406, 406, 406, 454, 454, 454, 454, 534, 534, 534, 534, 849, 849, 849, 849, 918, 918, 918, 918, 957, 957, 957, 957, 1447, 1447, 1447, 1447, 1453, 1453, 1453, 1453, 1504, 1504, 1504, 1504, 1708, 1708, 1708, 1708, 1723, 1723, 1723, 1723, 3030, 3030, 3030, 3030, 3066, 3066, 3066, 3066, 3385, 3385, 3385, 3385, 3428, 3428, 3428, 3428]}, "dispersion_cm-1": {"(ζ, 0, 0)": {"ζ = 0": [-28, 0, 0, 0, 21, 42, 71, 74, 81, 91, 107, 114, 117, 132, 134, 137, 138, "…", 3388, 3403, 3417, 3417, 3424, 3424], "ζ = 1/4*": [-51, -40, 24, 51, 61, 62, 64, 78, 86, 89, 108, 113, 120, 124, 132, "…", 3394, 3417, 3417, 3423, 3423], "ζ = 1/2": [-56, -51, -36, -32, 63, 71, 84, 96, 96, 99, 100, 117, 117, 124, 141, 143, "…", 3387, 3417, 3417, 3423, 3423]}, "(0, ζ, 0)": {"ζ = 0": [-28, 0, 0, 0, 21, 42, 71, 74, 81, 91, 107, 114, 117, 132, 134, 137, 138, "…", 3400, 3402, 3417, 3417, 3424, 3424], "ζ = 1/4*": [-22, 14, 24, 27, 37, 46, 68, 71, 72, 88, 107, 113, 118, 122, 135, "…", 3400, 3402, 3417, 3417, 3424, 3424], "ζ = 1/2": [-12, -12, 47, 47, 51, 51, 64, 64, 69, 69, 111, 111, 116, 116, 136, 136, 142, 142, 186, 186, 198, 198, 211, 211, 219, 219, 241, 241, 243, 243, "…", 3109, 3109, 3386, 3386, 3401, 3401, 3417, 3417, 3424, 3424]}, "(0, 0, ζ)": {"ζ = 0": [0, 0, 0, 21, 42, 70, 71, 74, 81, 91, 114, 117, 123, 132, 134, 137, 138, "…", 3402, 3417, 3424, 3424, 3428], "ζ = 5/24*": [-29, 33, 48, 62, 65, 70, 73, 76, 95, 97, 104, 114, 127, 134, 139, "…", 3394, 3423, 3425, 3425, 3428], "ζ = 1/4*": [-29, 40, 50, 69, 69, 69, 72, 73, 99, 101, 101, 112, 128, 138, 140, "…", 3392, 3424, 3425, 3426, 3428], "ζ = 1/2": [42, 42, 65, 65, 68, 68, 76, 76, 97, 97, 108, 108, 138, 138, 152, 152, 178, 178, 192, 192, 201, 201, 204, 204, 237, 237, 239, 239, 242, 242, "…", 3060, 3060, 3071, 3071, 3385, 3385, 3385, 3385, 3427, 3427, 3428, 3428]}}, "density_of_states": {"bin_width_cm-1": 200, "percent_of_modes": [18, 25, 11, 1, 9, 0, 0, 11, 7, 0, 0, 0, 0, 0, 0, 7, 4, 4], "percent_imaginary": 1.2}, "mean_frequency_cm-1": null, "zero_point_energy_meV_per_atom": null, "vibrational_entropy_J_per_K_mol_atoms": null, "isochoric_heat_capacity_J_per_K_mol_atoms": null}, "ground_state": {"method": "r²SCAN+rVV10", "program": "our DFT code", "energy_above_hull_meV_per_atom": 0, "magnetic_order": "none"}, "notes_on_the_results": {"notes": ["There are imaginary modes at 4 of the 8 wavevectors that were calculated. The lowest calculated mode is 56i cm⁻¹ at q = (1/2, 0, 0). It has 38% of its kinetic energy on N, 28% on O, 23% on H and 11% on V, and moves the atoms mostly along c. H moves furthest. So the crystal would distort at 0 K, unless zero-point motion prevents it. Heat can make such a structure stable, which harmonic phonons can't show.", "The sums over the modes don't count as values, since they need every mode to be real. With every imaginary mode, which is 1.2% of all, taken as a real one of the same size, the sums over the zone give a mean frequency of 1013 cm⁻¹, a zero-point energy of 188.5 meV per atom, and at 298 K an entropy of 15.0 and a heat capacity of 12.7 J/(K·mol of atoms). The lowest gap in the spectrum runs from 358 to 367 cm⁻¹."]}, "run_times": {"this_property": ["Our DFT code, r²SCAN+rVV10 single point (36 atoms, 32 k-points): 20 s on 4 vCPUs (AMD EPYC).", "Our DFT code, r²SCAN+rVV10 single point, 141 runs: from 8 s (36 atoms, 32 k-points) to 21 s (72 atoms, 16 k-points) on 16 vCPUs (AMD EPYC), summing to 34 min.", "Our DFT code, r²SCAN DFPT permittivity and Born charges with their ground state (36 atoms, 36 k-points, further k-points of its own for the field's response): 17 s on 16 vCPUs (AMD EPYC).", "phonopy, phonon spectrum and thermal properties from given force constants (36 atoms): 10 s on 4 vCPUs (AMD EPYC).", "phonopy, phonon density of states from given force constants (36 atoms): 4 s on 4 vCPUs (AMD EPYC).", "phonopy, phonon dispersion from given force constants (36 atoms): 2 s on 4 vCPUs (AMD EPYC).", "Together these used 9.2 vCPU-hours."]}}